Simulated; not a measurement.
{"step": "SiH3Cl* → SiH2Cl* + H*", "covered_by": "Si*, 12 in the cell, or 8.8 a nm²", "face": "C54-TiSi₂(111)", "about": "Part of a network of reactions for the thermal atomic layer deposition of TiSi2 on itself. The slab was cut from the crystal at rev-vdW-DF2's lattice (a = 4.805, b = 8.267, c = 8.541 Å), and is 6.9 Å thick, with its lowest 42% of atoms held and Si outermost. In rev-vdW-DF2 it had the lowest surface energy of 26 endings of 9 low-index faces that aren't polar, each in its smallest cell, at chemical potentials midway between those of the film's equilibria with its two neighbouring solids. In rev-vdW-DF2's tests of this slab with Cl, CO and an adatom, a finer k-mesh than the energies' moved an energy of adsorption by up to 0.01 eV (1.1%), a wider cell (where the site was the same) by 0.006 eV (0.5%), and more held layers by 0.04 eV (3.5%), where the percentages are of those energies' mean size. The film is taken to be this form of the crystal, though it may grow in another, or be amorphous.", "method": "Plane-wave PAW DFT in our DFT code. rev-vdW-DF2 made the structures and vibrations, from starts that learned potentials proposed, and r²SCAN+rVV10, optB88-vdW and RPBE are single points on those structures. optB88-vdW is close kin to rev-vdW-DF2, so their agreement shows little. RPBE has no dispersion, so it binds large fragments too weakly, to the slab and to each other. A star marks what is adsorbed. Energies are electronic, with no zero-point energy unless they say so. PET-MAD ran with D3 dispersion. The slab is Ti24Si48, with its lowest 30 atoms held, in a cell of 1.36 nm² by 25 Å, with a dipole correction. Its k-mesh is 2×2 shifted for structures and 3×3 for energies, which are extrapolated from a Gaussian smearing of 0.2 eV. Each energy had a search for lower electronic states. rev-vdW-DF2's also tested for a magnet, and the other methods have spin only where it found one. In a bond or a structure the slab's atoms are marked (s) and the layer's (l), and z is from the slab's highest atom under the layer alone. Atoms count as bonded within 1.22 times the sum of their covalent radii plus 0.1 Å, and hollows of different stacking aren't told apart. Wavenumbers are with the slab held still, so by the reduced mass the stretch of a bond to one of its atoms is too low, by up to about half where that atom is much the lighter. The layer is held still too, so the stretch of a heavy atom's bond to one of its light atoms can be several times too low. The layer serves as the surface. Its atoms stay near their places in the lowest arrangement found in which all touch the slab, and none of the slab's moves by over about 1.8 Å. Each energy is taken against that layer alone. Whatever the equation names is added to the whole layer. Whether such a layer would form, or last at a process's temperature, isn't tested here. Each reactant and product is at its lowest found, in a cell of its own with the whole layer. But SiH3Cl* was sought by landing the free molecule, so a lower form may lie behind a barrier. A path may pass through such a form, and the values still count from the given one.", "the_layer_alone_in_rev-vdW-DF2": {"copies_by_their_bonds": {"Si to 4 Si and 2 Ti": 6, "Si to 2 Si and 1 Ti": 6}, "contacts_of_bonding_length_between_copies": {"Si–Si": 12}, "it_rebuilds_the_face": "It moves atoms of the slab by up to about 1.2 Å."}, "search": "The learned potential PET-MAD began 18 scans and 40 guesses with the bonds half made, and refined the lowest. DFT tried 3 of its lowest paths, and a lower one may exist. Moves between sites are taken to be faster than the step.", "known_errors": ["Against 15 barriers of small molecules on Ru, Rh, Ir and NiAl, derived from measurements (three are those of functionals that match molecular beams, one of them RPBE), the mean absolute error was 0.41 eV (46% of the mean size) in rev-vdW-DF2, 0.50 (55%) in r²SCAN+rVV10, 0.35 (39%) in optB88-vdW and 0.16 (18%) in RPBE. On average rev-vdW-DF2 put the 7 from the gas 0.56 eV (77%) too low, the 5 splittings on the surface 0.29 eV (31%) too low and the 3 recombinations 0.28 eV (22%) too high. In rev-vdW-DF2, 29 differences between them of over 0.2 eV (0.87 on average) were 58% off, and 86% had the right sign. So rev-vdW-DF2 missed our pass mark (0.2 eV and 25%, with differences under 50% off and 85% right in sign). RPBE met it. Trends between faces are barely tested. No measured case had a halogen, a precursor or a large ligand, or was on Mo or a silicide.", "That check is of clean faces. Among spectators only two values were checked, water's binding among O on Ru and CO's barrier to burning among O on Rh (with 0.44 of a layer, against the measured 0.5), and the mean absolute error was 0.18 eV (20% of the mean size) in rev-vdW-DF2, 0.33 (37%) in r²SCAN+rVV10, 0.18 (21%) in optB88-vdW and 0.27 (30%) in RPBE. These are too few for a pass.", "A lower arrangement may exist. A fragment that is no step's reactant has seldom had such a start.", "Of 161 random states and tops on covered faces, a search twice as long from another seed found one lower by over 0.1 eV for 29 (18%), by 1.12 eV at most, and only a higher one for 25. It found one for 1 of the 2 that had none.", "In 14 random cases with no spin in the narrower cells, VASP's r²SCAN+rVV10 gave the saddles' heights over their two ends within 0.008 eV of this program's on average (1.0% of their mean size), and 0.04 eV at worst."], "outcome": "The top is a saddle that was converged on DFT's forces, with a negative curvature along its mode. DFT relaxations from its two sides gave the structures before and after it. Those could stop at 0.05 eV/Å, so either may be a shelf and no true minimum.", "top_above_the_reactants_eV": {"covered": {"rev-vdW-DF2": 0.94, "r²SCAN+rVV10": 0.92, "optB88-vdW": 1.03, "RPBE": 1.09, "range": "0.17 eV, 17% of their mean size (0.11 eV without RPBE)"}}, "top_above_the_free_molecule_eV": {"covered": {"rev-vdW-DF2": 0.62, "r²SCAN+rVV10": 0.61, "optB88-vdW": 0.63, "RPBE": 1.26, "range": "0.65 eV, 83% of their mean size (0.02 eV without RPBE)", "signs": "agree"}}, "top_above_the_products_eV": {"covered": {"rev-vdW-DF2": 1.46, "r²SCAN+rVV10": 1.61, "optB88-vdW": 1.48, "RPBE": 1.58, "range": "0.15 eV, 10% of their mean size (0.15 eV without RPBE)"}}, "reaction_energy_eV": {"covered": {"rev-vdW-DF2": -0.53, "r²SCAN+rVV10": -0.69, "optB88-vdW": -0.45, "RPBE": -0.49, "range": "0.24 eV, 44% of their mean size (0.24 eV without RPBE)", "signs": "agree"}}, "rates": {"about": "By transition-state theory, at kT/h over the highest in free energy of the top and the two sides, with no tunnelling, diffusion or count of equivalent paths. Where two fragments meet, a constant is per site, and is to be multiplied by both coverages. The adsorbate's atoms vibrate harmonically on a rigid slab, with imaginary modes and those under 50 cm⁻¹ raised to that, which understates the entropy of what is loosely bound. They leave out the layer's own vibrations and the entropy of its arrangements.", "°C": [200, 300, 400], "forward": {"rev-vdW-DF2_zero_point_change_to_the_top_eV": -0.1, "rev-vdW-DF2_prefactor_over_the_top_at_300_°C_per_s": "2.3e+11", "log10_rate_constant_per_s": {"rev-vdW-DF2": [2.4, 4.0, 5.1], "r²SCAN+rVV10": [2.6, 4.2, 5.2], "optB88-vdW": [1.5, 3.2, 4.4], "RPBE": [0.8, 2.7, 4.0], "range": [1.8, 1.5, 1.2], "range_without_RPBE": [1.1, 1.0, 0.8]}}, "backward": {"rev-vdW-DF2_zero_point_change_to_the_top_eV": -0.08, "rev-vdW-DF2_prefactor_over_the_top_at_300_°C_per_s": "2.6e+12", "log10_rate_constant_per_s": {"rev-vdW-DF2": [-2.3, 0.3, 2.1], "r²SCAN+rVV10": [-3.9, -1.1, 1.0], "optB88-vdW": [-2.5, 0.1, 2.0], "RPBE": [-3.6, -0.7, 1.2], "range": [1.6, 1.4, 1.1], "range_without_RPBE": [1.6, 1.4, 1.1]}}, "from_the_gas": {"about": "Of an ideal gas that is trapped at every collision, and then either leaves or takes this step, on 15 sites a nm².", "collisions_per_site_and_s_at_10_Pa": [9900.0, 9000.0, 8300.0], "log10_chance_per_collision": {"rev-vdW-DF2": [-9.6, -8.4, -7.5], "r²SCAN+rVV10": [-9.5, -8.3, -7.5], "optB88-vdW": [-9.8, -8.6, -7.7], "RPBE": [-16.5, -14.1, -12.4], "range": [7.0, 5.8, 4.9], "range_without_RPBE": [0.3, 0.3, 0.2]}}}, "in_rev-vdW-DF2": {"apart": {"SiH3Cl*": "no bond to the slab", "H*": "H to 1 Si", "SiH2Cl*": "Si to 1 Si"}, "along_the_path": {"before": {"eV_against_the_top_on_the_structures_mesh": -0.89, "parting_Si1–H4_Å": 1.49, "bonded": "no bond to the slab"}, "top": {"eV_against_the_top_on_the_structures_mesh": 0.0, "parting_Si1–H4_Å": 1.79, "bonded": "Si to 1 Si; H to 1 Si"}, "after": {"eV_against_the_top_on_the_structures_mesh": -1.11, "parting_Si1–H4_Å": 2.91, "bonded": "Si to 1 Si; H to 1 Si"}}, "at_the_top": {"bonds_to_the_slab_Å": {"Si1–Si(l)": [2.56], "H4–Si(s)": [1.75]}, "own_bonds_Å": {"Si1–H2": 1.49, "Si1–H3": 1.5, "Si1–H4": 1.79, "Si1–Cl5": 2.12}, "bader_charge_e": -0.29, "bader_charges_e": {"Si1": 2.21, "H2": -0.63, "H3": -0.63, "H4": -0.51, "Cl5": -0.74}, "work_function_eV": {"the_layer_alone": 5.03, "with_it": 5.22}, "wavenumbers_cm-1": "299i 29 66 99 196 237 439 512 672 708 823 836 953 2103 2141", "structure_Å": "Si1 0.00 0.00 2.94; H2 0.28 1.46 3.00; H3 0.85 -0.76 3.91; H4 -1.00 -0.08 1.46; Cl5 -1.86 -0.32 3.91; Si(l) 1.56 -0.63 1.01; Si(s) -2.09 -0.59 0.18"}}, "notes": ["On the clean face's lowest proposed path DFT found no saddle, as it only falls towards the products, so there is no top to compare.", "SiH3Cl* is taken as it lands from the gas, with no full bond from its Si to the slab. A form with one may be much lower, and may be the one in which it lands on another face.", "In RPBE the reactant lies above the free molecule at this structure, so barriers and rates from that state mean little there."], "run_times": ["a search for a fragment's layers with the learned potential PET-MAD (102 atoms): 2,171 s on 16 vCPUs (AMD EPYC).", "anneals by molecular dynamics, and relaxations with a learned potential, and not DFT (84 atoms): 143 s on one shared H100.", "relaxations with a learned potential, and not DFT (84 atoms): 1 s on one shared H100.", "rev-vdW-DF2 relaxation of a slab in our DFT code, 3 runs (84 atoms): 62 to 321 s each on 16 vCPUs (AMD EPYC, Intel Xeon).", "rev-vdW-DF2 single point on a slab in our DFT code, with a search for lower electronic states, 4 runs (84 to 89 atoms): 19 to 569 s each on 16 vCPUs (AMD EPYC, Intel Xeon).", "a search for a fragment's poses with the learned potential PET-MAD (89 atoms): 204 s on 16 vCPUs (AMD EPYC).", "a search for a step's saddles with the learned potential PET-MAD (89 atoms): 1,371 s on 16 vCPUs (Intel Xeon).", "rev-vdW-DF2 search for a saddle and its ends in our DFT code, with the learned potential PET-MAD choosing the steps (89 atoms): 1,010 s on 16 vCPUs (AMD EPYC).", "r²SCAN+rVV10 single point on a slab in our DFT code, with a search for lower electronic states, 2 runs (84 to 89 atoms): 125 to 140 s each on 16 vCPUs (AMD EPYC).", "optB88-vdW single point on a slab in our DFT code, with a search for lower electronic states, 2 runs (84 to 89 atoms): 71 to 90 s each on 16 vCPUs (Intel Xeon).", "RPBE single point on a slab in our DFT code, with a search for lower electronic states, 2 runs (84 to 89 atoms): 77 to 111 s each on 16 vCPUs (Intel Xeon).", "rev-vdW-DF2 force constants of an adsorbate by finite differences in our DFT code (89 atoms): 462 s on 16 vCPUs (AMD EPYC)."]}